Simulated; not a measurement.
{"reaction": "Hf(NEt2)(OMe)3 → HfH(OMe)3 + EtN=CHMe", "what": "β-Hydride elimination from NEt2 in (diethylamido)trimethoxohafnium, in the gas", "ligands": {"NEt2": "diethylamido", "OMe": "methoxo"}, "about": "Each species is calculated as one uncharged molecule in vacuum, in its lowest form found, whatever its form in a real solid, liquid or vapour. Molecules are chosen to fill series, and some have never been made.", "series": ["β-Hydride elimination from NEt2 in M(NEt2)(OMe)3, in the gas", "β-Hydride elimination from X in Hf(OMe)3X, in the gas", "β-Hydride elimination from NEt2 in Hf(NEt2)Z3, in the gas"], "method": {"program": "The DFT code, in Gaussian basis sets, with all electrons and scalar relativity (X2C).", "structures": "Shapes, conformers and spins were searched with the learned potential OrbMol-v2. The lowest few of each spin were then relaxed in PBE0-D3(BJ), which also gave the harmonic vibrations. That used x2c-TZVPPall on C and H, and the energies' basis on other atoms.", "energies": "Single points on those structures, each with a search for lower electronic states, in x2c-TZVPPall (quadruple zeta from K on) with added diffuse functions, and with no counterpoise correction. Open shells are unrestricted, and so is a singlet where that lowers it. Each species has the spin that is lowest in ωB97M-V, which is the main method. ωB97M(2) is a double hybrid.", "CCSD(T)": "On restricted Hartree–Fock orbitals, in x2c-TZVPPall, plus MP2's change on going to x2c-QZVPPall with added diffuse functions. Hf to Hg instead have cc-pwCVTZ-PP and cc-pwCVQZ-PP, with core potentials. The valence is correlated, with any shells just under it, and the rest is frozen. It isn't extrapolated to a complete basis.", "thermal_terms": "An ideal gas at 1 bar, of rigid rotors with PBE0-D3(BJ)'s unscaled harmonic vibrations. The entropy of modes under about 100 cm⁻¹ is damped by Grimme's formula. Only one conformer counts, so entropies and free energies of floppy molecules are rough. All the methods share these terms, and the spin–orbit shift.", "charges_and_bond_orders": "Intrinsic charges and spin populations come from the DFT code's own form of intrinsic atomic orbitals, and bond orders are Wiberg–Mayer indices in similar orbitals.", "spin_orbit_coupling": "Its shift is that of self-consistent two-component PBE0, in a triple-zeta basis with spin–orbit core potentials on heavy atoms. A light degenerate radical has its first-order lowering instead, and a free F, Cl or Br atom has its hydride's shift plus that lowering (an atom's from the DFT code's built-in PBE atom)."}, "check_against_measurements": "This kind of step is unchecked, as the check had no such case. On 16 measured enthalpies of reductive elimination (of H2, CH4, SiH4 or a halogen, mostly from groups 13 and 14), ωB97M-V is off by a mean of 11 kJ/mol (3.7%), and passes the marks that were set beforehand.", "check_of_the_search": "Of 139 random reactions that were searched again, with 2.5 times the effort and other random starts, 0 of 263 species and 2 of 32 saddles came out over 4 kJ/mol lower. The largest fall in a barrier was 41 kJ/mol (13%). The reaction enthalpies moved by a mean of 0.1 kJ/mol (0.04%). That leaves out 1 whose repeat hadn't ended.", "products_less_reactants": {"enthalpy_at_298_K_kJ_per_mol": {"ωB97M-V": 162.2, "PBE0-D3(BJ)": 171.0, "r²SCAN-D4": 166.6, "ωB97M(2)": 167.1, "CCSD(T)": 168.8}, "agreement": "The 5 values agree on its sign. They span 9 kJ/mol, or 5% of ωB97M-V's.", "its_parts_kJ_per_mol": {"ωB97M-V electronic energy": 180.4, "spin–orbit shift": -0.1, "PBE0-D3(BJ) zero-point energy": -17.4, "heating to 298 K": -0.7}, "PBE0-D3(BJ)_entropy_at_298_K_J_per_mol_K": 173, "ωB97M-V_Gibbs_energy_at_1_bar_kJ_per_mol": {"298 K": 110, "500 K": 71, "700 K": 32}, "D3(BJ)_dispersion's_part_of_PBE0's_value_kJ_per_mol": 20.9}, "barrier": {"path": "One step, in the reactant's spin, in which a hydrogen moves from the ligand's β carbon to the centre, through a four-membered ring. No other mechanism was searched, and one may be faster.", "search": "It's the lowest found in 48 tries with the learned potential OrbMol-v2, refined in PBE0-D3(BJ). Only the potential's own saddle, which lies close by, was followed downhill to both sides.", "check_against_measurements": "This reaction counts as unchecked, as the check had too few cases like it. A check on 9 measured activation energies (of β-hydride elimination from alkyls of B, Al and Ga, and of the decay of SiH4, Si2H6 and GeH4) missed its marks, as only 5 gave a saddle in PBE0. With ωB97M-V added for such saddles, 9 of the same cases give one, and ωB97M-V is off by a mean of 10 kJ/mol (6.3%), and most on Si2H6, whose saddle lies under its products. Its changes between like molecules are 83% off, and too few are clear for a verdict.", "notes": ["In enthalpy the saddle lies below the separate products, so parting those takes more than this barrier."], "from_the_separate_reactants_to_the_saddle_without_tunnelling": {"enthalpy_at_298_K_kJ_per_mol": {"ωB97M-V": 159.7, "PBE0-D3(BJ)": 161.4, "r²SCAN-D4": 149.5, "ωB97M(2)": 162.0, "CCSD(T)": 164.4}, "agreement": "The 5 values agree on its sign. They span 15 kJ/mol, or 9% of ωB97M-V's.", "its_parts_kJ_per_mol": {"ωB97M-V electronic energy": 175.2, "spin–orbit shift": 0.1, "PBE0-D3(BJ) zero-point energy": -13.0, "heating to 298 K": -2.6}, "PBE0-D3(BJ)_entropy_at_298_K_J_per_mol_K": -24, "ωB97M-V_Gibbs_energy_at_1_bar_kJ_per_mol": {"298 K": 167, "500 K": 169, "700 K": 171}, "D3(BJ)_dispersion's_part_of_PBE0's_value_kJ_per_mol": -1.8}, "saddle_in_PBE0-D3(BJ)": {"imaginary_wavenumber_cm⁻¹": 292, "breaking": [{"bond": "C–H", "length_Å": 1.82, "order": 0.25}, {"bond": "Hf–N", "length_Å": 2.338, "order": 0.38}], "forming": [{"bond": "Hf–H", "length_Å": 1.94, "order": 0.5}], "moving_hydrogen's_intrinsic_charge_e": -0.28, "centre's_intrinsic_charge_e": 1.44, "atoms_Å": "Hf 0.000 0.000 0.000; C -3.534 -1.321 -0.889; C -2.483 -0.832 0.055; N -2.266 0.410 0.402; C -2.907 1.457 -0.377; C -2.811 2.784 0.343; H -4.508 -1.243 -0.393; H -3.360 -2.364 -1.143; H -3.573 -0.735 -1.805; H -2.119 -1.579 0.762; H -1.071 -1.264 -1.010; H -2.436 1.539 -1.368; H -3.960 1.208 -0.550; H -3.286 3.575 -0.240; H -1.767 3.053 0.506; H -3.304 2.728 1.315; C -0.214 -0.010 3.177; O 0.206 -0.335 1.894; H 0.498 0.668 3.661; H -0.284 -0.913 3.793; H -1.197 0.475 3.164; C 0.672 2.957 -1.226; O 0.157 1.780 -0.708; H 1.485 2.757 -1.932; H -0.108 3.517 -1.755; H 1.063 3.599 -0.429; C 2.448 -1.753 -1.287; O 1.565 -0.877 -0.684; H 3.176 -1.210 -1.900; H 1.920 -2.461 -1.936; H 3.001 -2.328 -0.536"}}, "rates": {"method": "Transition-state theory for this one path, with no tunnelling or recrossing. It's capped where the step or its reverse would outrun the collisions of hard spheres 5 Å across. It's the forward rate alone, in the high-pressure limit, so a small molecule at a reactor's pressure can be far slower, and a surface far faster. The rates aren't checked against measurements, and an error of 10 kJ/mol changes one 8-fold at 300 °C. The methods share their entropies, whose error can be tenfold too, and isn't in the spread.", "200 °C": {"log10_of_the_rate_per_s": {"ωB97M-V": -5.7, "PBE0-D3(BJ)": -5.8, "r²SCAN-D4": -4.5, "ωB97M(2)": -5.9, "CCSD(T)": -6.2}, "spread_across_methods_in_powers_of_ten": 1.6, "in_ωB97M-V": {"set_by": "the saddle", "ΔH_kJ_per_mol": 159, "log10_of_the_prefactor_of_exp(−ΔH/RT)_per_s": 11.9}}, "300 °C": {"log10_of_the_rate_per_s": {"ωB97M-V": -2.4, "PBE0-D3(BJ)": -2.6, "r²SCAN-D4": -1.5, "ωB97M(2)": -2.6, "CCSD(T)": -2.8}, "spread_across_methods_in_powers_of_ten": 1.4, "in_ωB97M-V": {"set_by": "the saddle", "ΔH_kJ_per_mol": 159, "log10_of_the_prefactor_of_exp(−ΔH/RT)_per_s": 12.1}}, "400 °C": {"log10_of_the_rate_per_s": {"ωB97M-V": -0.1, "PBE0-D3(BJ)": -0.2, "r²SCAN-D4": 0.7, "ωB97M(2)": -0.3, "CCSD(T)": -0.5}, "spread_across_methods_in_powers_of_ten": 1.2, "in_ωB97M-V": {"set_by": "the saddle", "ΔH_kJ_per_mol": 159, "log10_of_the_prefactor_of_exp(−ΔH/RT)_per_s": 12.3}}}, "species": [{"species": "Hf(NEt2)(OMe)3", "name": "(diethylamido)trimethoxohafnium", "formula": "C7H19HfNO3", "spin": "singlet", "starts_relaxed": {"by the learned potential": 48, "by DFT, until clearly higher": 2}, "in_PBE0-D3(BJ)": {"bonds_to_the_centre": [{"ligand": "NEt2", "count": 1, "distances_Å": {"Hf–N": 2.045}, "bond_order": 0.92, "relaxed_force_constant_N_per_m": 297, "ligand's_intrinsic_charge_e": -0.36}, {"ligand": "OMe", "count": 3, "distances_Å": {"Hf–O": 1.922}, "bond_order": 0.95, "relaxed_force_constant_N_per_m": 379, "ligand's_intrinsic_charge_e": -0.4}], "angles_degrees": {"N–Hf–O": [105, 110], "O–Hf–O": [109, 111, 112]}, "centre's_charge_e": {"intrinsic": 1.52, "Bader": 2.63}, "dipole_moment_D": 0.28, "highest_filled_level_eV": -5.85, "orbital_gap_eV": 5.61, "zero_point_energy_kJ_per_mol": 687.7, "entropy_at_298_K_J_per_mol_K": 627, "strongest_harmonic_infrared_bands_[cm⁻¹,km/mol]": [[1225, 1057], [1231, 330], [2964, 185], [2995, 205], [3001, 216]], "atoms_Å": "Hf 0.000 0.000 0.000; C -2.930 -1.704 -2.231; C -2.422 -1.706 -0.795; N -1.978 -0.412 -0.312; C -3.069 0.508 -0.081; C -2.611 1.790 0.587; H -3.798 -1.055 -2.353; H -3.225 -2.711 -2.535; H -2.148 -1.356 -2.910; H -3.213 -2.093 -0.134; H -1.591 -2.414 -0.721; H -3.579 0.766 -1.020; H -3.828 0.024 0.554; H -3.454 2.460 0.761; H -1.891 2.327 -0.038; H -2.143 1.586 1.554; C 0.349 0.401 3.248; O 0.347 0.229 1.876; H 0.693 1.407 3.514; H 1.016 -0.322 3.731; H -0.655 0.264 3.666; C 0.803 2.825 -1.503; O 0.504 1.604 -0.927; H 1.059 2.706 -2.561; H -0.051 3.510 -1.438; H 1.653 3.298 -0.999; C 1.802 -2.512 -1.117; O 0.932 -1.529 -0.676; H 2.447 -2.136 -1.919; H 1.243 -3.370 -1.506; H 2.442 -2.866 -0.301"}}, {"species": "HfH(OMe)3", "name": "hydridotrimethoxohafnium", "formula": "C3H10HfO3", "spin": "singlet", "starts_relaxed": {"by the learned potential": 32, "by DFT, until clearly higher": 1}, "in_PBE0-D3(BJ)": {"bonds_to_the_centre": [{"ligand": "H", "count": 1, "distances_Å": {"Hf–H": 1.851}, "bond_order": 0.82, "relaxed_force_constant_N_per_m": 164, "ligand's_intrinsic_charge_e": -0.36}, {"ligand": "OMe", "count": 3, "distances_Å": {"Hf–O": 1.904}, "bond_order": 1.02, "relaxed_force_constant_N_per_m": 418, "ligand's_intrinsic_charge_e": -0.36}], "angles_degrees": {"H–Hf–O": [105], "O–Hf–O": [113]}, "centre's_charge_e": {"intrinsic": 1.45, "Bader": 2.54}, "dipole_moment_D": 2.69, "highest_filled_level_eV": -7.58, "orbital_gap_eV": 7.27, "zero_point_energy_kJ_per_mol": 342.3, "entropy_at_298_K_J_per_mol_K": 470, "strongest_harmonic_infrared_bands_[cm⁻¹,km/mol]": [[576, 304], [1221, 1328], [1696, 309], [3013, 320], [3082, 204]], "atoms_Å": "Hf 0.000 0.000 0.000; H -0.645 -1.471 -0.921; C 1.922 -1.091 2.434; O 1.100 -0.710 1.383; H 2.919 -0.651 2.329; H 1.503 -0.771 3.393; H 2.029 -2.180 2.454; C -2.576 1.659 1.191; O -1.543 0.902 0.658; H -2.684 2.606 0.652; H -2.390 1.884 2.247; H -3.521 1.114 1.119; C 1.710 1.853 -2.109; O 0.972 1.016 -1.285; H 2.730 1.973 -1.730; H 1.768 1.435 -3.118; H 1.248 2.843 -2.174"}}, {"species": "EtN=CHMe", "name": "N-ethylethanimine", "formula": "C4H9N", "smiles": "CC=NCC", "spin": "singlet"}], "run_times": ["search over shapes, conformers and spins, with the learned potential OrbMol-v2, 3 runs (14 to 31 atoms): 39 to 467 s each on 4 vCPUs (AMD EPYC).", "PBE0-D3(BJ) relaxations and vibrations, in the DFT code (31 atoms): 651 s on 16 vCPUs (AMD EPYC).", "single points in four functionals, with PBE0's charges and bond orders, in the DFT code, 2 runs (31 atoms): 185 to 220 s each on 16 vCPUs (AMD EPYC).", "PBE0-D3(BJ) relaxations and vibrations, in the DFT code (17 atoms): 128 s on 8 vCPUs (AMD EPYC).", "single points in four functionals, with PBE0's charges and bond orders, in the DFT code (17 atoms): 82 s on 8 vCPUs (AMD EPYC).", "PBE0-D3(BJ) relaxations and vibrations, in the DFT code (14 atoms): 23 s on 4 vCPUs (AMD EPYC).", "single points in four functionals, with PBE0's charges and bond orders, in the DFT code (14 atoms): 47 s on 4 vCPUs (AMD EPYC).", "PBE0 single points without and with spin–orbit coupling, in the DFT code, 2 runs (31 atoms): 24 to 28 s each on 16 vCPUs (AMD EPYC).", "CCSD(T) in a triple-zeta basis, and MP2 in a quadruple-zeta one, in the DFT code, 2 runs (31 atoms): 52 to 55 s each on one H200.", "PBE0 single points without and with spin–orbit coupling, in the DFT code (17 atoms): 7 s on 8 vCPUs (AMD EPYC).", "CCSD(T) in a triple-zeta basis, and MP2 in a quadruple-zeta one, in the DFT code, 2 runs (14 to 17 atoms): 19 to 307 s each on 16 vCPUs (AMD EPYC).", "PBE0 single points without and with spin–orbit coupling, in the DFT code (14 atoms): 5 s on 4 vCPUs (AMD EPYC).", "search for the saddle point, with the learned potential OrbMol-v2 (31 atoms): 1,464 s on 4 vCPUs (AMD EPYC).", "PBE0-D3(BJ) saddle search and vibrations, in the DFT code (31 atoms): 362 s on 16 vCPUs (AMD EPYC)."]}